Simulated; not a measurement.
{"material": "amorphous Ag₅Se₉₅", "family": "selector and phase-change alloys", "design": {"base": "Se", "second": "Ag", "second_percent": 5, "third": null, "third_percent": 0, "fourth": null, "fourth_percent": 0}, "nominal_atomic_percent": {"Ag": 5.0, "Se": 95.0}, "method": "One cell of this glass, which learned potentials quenched from the melt and DFT then relaxed. One cell's values scatter about the glass's. The melts were cooled under a load, which was chosen to bring six trial glasses near their measured densities. So fast a quench leaves more disorder than a real glass has, and the composition may really crystallise or unmix. The cells were relaxed in r²SCAN+rVV10 at one k-point, without spin, first by VASP and then more tightly by our DFT code, which moved this cell's atoms by up to 1.08 Å. The density, the neighbours, the spectrum and HSE06's levels are our DFT code's, of the cells as it left them. The moduli, the formation energy and any dielectric constant are VASP's, of the cells as VASP had left them. A cell counts as relaxed if no force is over 0.15 eV/Å. A learned potential proposes how the ions follow a strain or a field, and directions in which it slides are pinned. That can leave one cell's modulus a fifth too high. The moduli are Voigt's averages, an upper bound. Neighbours are counted within 0.4 Å of the sum of their covalent radii but not across four-membered rings, and their means are over the atoms. The mean bond length averages each kind of bond's median. The formation energy is from the elements' crystals and molecules, whose runs had their own cutoff and k-meshes, with no correction. The electrons' responses are plain r²SCAN's. The spectrum is our DFT code's, of independent electrons on a 2×2×2 mesh, with the empty bands raised by HSE06's shift. Tauc's line is fitted where α is 100,000 to 400,000 per cm. The index is at 1550 nm, from that spectrum alone. The index leaves out the defects' absorption, below the Tauc gap or under 0.25 eV in r²SCAN. From that cut up to the foot of the range of Tauc's fit, or to 0.2 eV above the cut if that is higher, ε₂ is capped by a curve of Tauc's form, (1 − cut/E)², which is scaled to meet the spectrum there, so that ε₂ falls to zero with no step. That shape is a choice. The cut, and the share of ε₂ that the cap keeps, are the whole glass's. A nearly gapless cell's index can be a fifth from the others'. In plain r²SCAN this cell's gap is 0.29 eV at Γ, but 0.17 eV on the spectrum's mesh, so a gap at Γ overstates its band gap.", "check_against_measurements": {"summary": "Against measurements on chalcogenide films and glasses, this method's mean error, and its root-mean-square error in a change, were: density 3% low and 4% (32 cases, and 1 with no value); Young's modulus 14% low and 20% (32 cases); index 7% high and 11% (18 cases); dielectric constant κ 4% high and 24% (8 cases, and 2 with no value); Tauc gap 22% low and 29% (27 cases). Over amorphous materials of all sorts, they were 1% high and 2% for 50 bond lengths, and 1% high and 13% for 53 coordination numbers. Between like materials the Tauc gap did no better than predicting no change. There were too few cases to judge dielectric constant κ. No formation energy or thermal conductivity was compared. The check didn't have the cap on the spectrum, or our DFT code's relaxation, spectra and levels, so the errors with those are untested.", "properties": {"density": {"bar": "met", "least_change_taken_as_resolved": "10%"}, "Young's modulus": {"bar": "missed, with an error in a change of 20%, against a bar of 13% and 44% for predicting no change", "least_change_taken_as_resolved": "22%"}, "refractive index": {"bar": "missed, with an error in a change of 11%, against a bar of 3.5% and 22% for predicting no change", "least_change_taken_as_resolved": "13%"}, "mean bond length": {"bar": "missed, with an error in a change of 2.7% among films, against a bar of 2% and 22% for predicting no change", "least_change_taken_as_resolved": "4%"}, "mean coordination number": {"bar": "missed, with an error in a change of 13% (15% among films), against a bar of 10% and 69% for predicting no change", "least_change_taken_as_resolved": "17%"}}, "failed": {"Tauc gap, between like materials": "an error in a change of 29%, against a bar of 9% and 24% for predicting no change"}}, "atoms_in_the_cell": {"Ag": 4, "Se": 93}, "density_g_per_cm3": 4.533, "youngs_modulus_gpa": null, "mean_coordination": 2.165, "mean_bond_length_angstrom": 2.405, "formation_energy_ev_per_atom": 0.094, "refractive_index": 2.887, "tauc_gap_ev": 1.168, "bulk_modulus_gpa": null, "shear_modulus_gpa": null, "hse06_gap_between_levels_at_gamma_ev": 0.46, "failures": ["It gave no response to a field. As VASP had left it, its gap in r²SCAN is under 0.25 eV, which is too narrow for a finite field."], "structure_from_the_learned_potential": {"cubic_cell_side_angstrom": 14.075, "positions_angstrom": {"Ag": [[3.737, 6.259, 0.086], [6.795, 2.932, 9.917], [7.144, 13.819, 6.885], [10.827, 1.932, 11.373]], "Se": [[12.923, 12.588, 11.434], [9.163, 6.464, 13.171], [4.67, 1.898, 8.639], [3.642, 6.213, 11.251], [9.984, 5.996, 4.092], [3.362, 13.547, 4.837], [2.938, 4.693, 2.918], [11.164, 5.48, 13.872], [2.605, 6.93, 2.35], [10.268, 5.515, 6.377], [0.266, 0.102, 2.59], [4.347, 11.48, 8.066], [6.474, 13.211, 3.047], [3.693, 8.279, 10.189], [2.624, 10.401, 2.657], [11.092, 7.977, 10.655], [2.375, 3.129, 12.187], [8.864, 3.468, 1.279], [8.325, 4.223, 6.893], [13.305, 11.196, 4.578], [5.974, 9.725, 1.403], [5.989, 12.806, 9.03], [4.669, 0.656, 12.24], [5.134, 8.655, 13.532], [8.323, 0.727, 12.822], [11.038, 0.892, 1.145], [6.898, 8.495, 12.023], [4.222, 4.708, 4.855], [9.924, 6.104, 9.923], [1.463, 8.536, 13.619], [3.949, 1.476, 3.835], [0.931, 9.635, 11.571], [12.242, 9.144, 4.844], [2.226, 14.064, 7.986], [9.832, 13.989, 4.083], [9.325, 11.204, 8.691], [0.222, 13.823, 13.016], [9.841, 9.902, 13.765], [12.25, 2.625, 4.551], [7.744, 0.96, 3.827], [3.222, 3.859, 8.408], [4.482, 8.9, 5.584], [6.665, 10.63, 10.845], [5.779, 9.697, 7.319], [11.007, 8.764, 1.486], [8.826, 1.299, 9.868], [0.625, 12.19, 7.982], [3.196, 7.18, 6.647], [9.539, 1.35, 7.566], [6.878, 3.709, 2.431], [6.571, 5.783, 7.25], [1.399, 1.643, 1.21], [1.681, 0.355, 10.168], [2.116, 8.271, 8.404], [8.776, 11.537, 11.04], [12.93, 4.504, 3.423], [3.633, 1.009, 1.551], [0.538, 4.395, 12.9], [5.477, 12.388, 5.007], [5.964, 5.193, 11.03], [8.011, 7.287, 4.404], [0.331, 6.308, 11.539], [3.735, 12.662, 11.627], [9.421, 11.833, 0.846], [8.763, 8.84, 5.952], [9.25, 12.424, 5.738], [0.808, 10.112, 1.22], [6.304, 0.08, 13.819], [13.628, 5.508, 9.438], [4.384, 11.443, 1.476], [11.634, 12.721, 1.143], [8.291, 3.072, 13.11], [8.4, 10.615, 4.397], [13.702, 1.78, 10.096], [12.863, 10.429, 12.275], [2.101, 12.441, 13.324], [12.116, 8.604, 8.619], [6.247, 5.875, 1.549], [12.183, 2.021, 13.515], [0.001, 7.832, 3.808], [14.042, 5.925, 5.064], [8.25, 7.042, 1.261], [13.181, 1.894, 7.858], [0.058, 1.163, 4.649], [5.984, 2.095, 6.733], [11.654, 4.404, 9.992], [2.537, 3.617, 6.266], [11.585, 0.188, 7.575], [12.426, 7.449, 0.22], [1.066, 10.982, 6.069], [6.828, 6.712, 9.367], [4.351, 3.847, 13.245], [11.606, 10.911, 8.605]]}}, "structure_relaxed_by_dft": {"cubic_cell_side_angstrom": 14.175, "positions_angstrom": {"Ag": [[3.747, 6.151, 13.851], [7.187, 3.269, 9.541], [6.723, 0.105, 6.472], [11.138, 2.587, 11.709]], "Se": [[13.2, 12.775, 11.397], [8.962, 6.216, 13.13], [4.119, 1.88, 8.454], [3.749, 6.195, 11.131], [10.324, 6.317, 4.056], [3.659, 13.393, 5.014], [3.069, 4.635, 2.66], [10.933, 5.139, 13.726], [2.639, 6.806, 1.885], [10.556, 5.949, 6.341], [14.169, 0.078, 2.725], [4.33, 11.715, 8.051], [6.722, 13.41, 2.875], [3.748, 8.308, 10.15], [2.553, 10.586, 2.725], [11.452, 8.131, 10.755], [2.77, 2.823, 12.185], [8.916, 3.549, 1.72], [8.708, 4.608, 6.983], [13.301, 11.282, 4.851], [5.844, 9.708, 1.436], [5.843, 13.301, 8.67], [5.122, 0.232, 11.628], [5.037, 8.728, 13.594], [8.192, 0.371, 13.997], [10.91, 0.745, 1.047], [6.784, 8.843, 12.079], [4.06, 4.687, 4.766], [10.145, 6.388, 9.974], [1.071, 8.685, 13.985], [3.956, 1.299, 4.083], [0.809, 9.566, 11.801], [12.199, 9.234, 4.643], [1.478, 13.638, 7.951], [9.947, 0.059, 4.681], [9.148, 10.478, 8.796], [0.319, 13.906, 13.07], [10.026, 9.655, 13.839], [12.258, 2.804, 4.569], [7.848, 0.949, 4.102], [3.052, 3.981, 8.298], [4.507, 9.183, 5.544], [6.766, 11.13, 11.265], [5.844, 9.981, 7.265], [11.306, 8.383, 1.296], [9.1, 1.694, 10.334], [0.369, 11.522, 8.435], [3.388, 7.329, 6.549], [9.723, 1.481, 8.044], [6.897, 3.839, 2.806], [6.896, 6.133, 7.174], [1.255, 1.589, 1.451], [1.783, 0.48, 9.949], [2.205, 8.234, 8.348], [8.995, 11.539, 10.972], [13.118, 4.547, 3.307], [3.478, 0.894, 1.787], [0.887, 3.982, 13.043], [5.877, 12.298, 4.76], [6.104, 5.298, 10.895], [8.315, 7.706, 4.137], [0.507, 5.961, 11.815], [3.715, 12.463, 11.524], [9.543, 11.423, 1.069], [8.598, 8.976, 6.042], [9.308, 12.803, 6.466], [0.744, 10.55, 1.274], [5.805, 0.134, 13.865], [13.84, 5.575, 9.626], [4.386, 11.529, 1.535], [11.551, 12.651, 1.435], [8.375, 2.728, 13.751], [8.986, 11.018, 4.831], [13.97, 1.894, 10.268], [12.886, 10.643, 12.256], [2.304, 12.586, 13.354], [12.468, 8.825, 8.755], [6.113, 5.789, 1.586], [12.408, 1.889, 13.844], [13.97, 7.992, 3.537], [0.109, 6.085, 4.794], [8.056, 6.946, 1.086], [13.321, 2.161, 8.074], [14.011, 1.207, 4.758], [6.12, 2.479, 7.24], [11.761, 4.559, 9.774], [2.199, 3.908, 6.152], [11.78, 0.385, 7.892], [12.456, 7.004, 14.015], [0.929, 10.781, 6.279], [6.96, 6.973, 9.346], [4.724, 3.763, 13.047], [11.385, 10.914, 8.323]]}}, "structure_as_vasp_had_left_it": {"cubic_cell_side_angstrom": 14.151, "positions_angstrom": {"Ag": [[3.703, 6.173, 13.94], [7.088, 3.25, 9.498], [7.106, 0.193, 6.731], [10.861, 1.946, 11.604]], "Se": [[12.92, 12.593, 11.491], [9.012, 6.349, 13.125], [4.159, 1.84, 8.658], [3.669, 6.226, 11.172], [10.292, 6.247, 4.09], [3.407, 13.744, 4.862], [3.076, 4.654, 2.809], [10.976, 5.259, 13.71], [2.705, 6.832, 2.059], [10.464, 5.801, 6.371], [0.209, 0.119, 2.576], [4.508, 11.852, 8.016], [6.587, 13.308, 3.109], [3.706, 8.328, 10.191], [2.636, 10.516, 2.747], [11.254, 8.033, 10.732], [2.555, 2.973, 12.159], [8.886, 3.407, 1.372], [8.526, 4.546, 6.944], [13.295, 11.307, 4.676], [5.915, 9.766, 1.43], [6.025, 13.331, 8.879], [4.804, 0.387, 12.122], [5.062, 8.721, 13.616], [8.334, 0.63, 12.939], [10.886, 0.706, 1.27], [6.777, 8.752, 12.058], [4.145, 4.732, 4.886], [10.014, 6.243, 9.896], [1.204, 8.61, 13.896], [4.021, 1.514, 3.76], [0.795, 9.552, 11.757], [12.257, 9.216, 4.736], [1.902, 13.868, 8.018], [9.944, 14.031, 4.431], [9.223, 10.632, 8.829], [0.145, 13.782, 13.099], [9.968, 9.7, 13.949], [12.403, 2.7, 4.605], [7.869, 0.911, 4.087], [3.016, 3.921, 8.41], [4.53, 9.222, 5.674], [6.702, 10.946, 11.048], [5.881, 9.93, 7.429], [11.319, 8.442, 1.403], [8.945, 1.436, 9.937], [0.541, 11.827, 8.17], [3.343, 7.378, 6.627], [9.79, 1.596, 7.695], [6.913, 3.7, 2.563], [6.793, 6.161, 7.185], [1.388, 1.63, 1.211], [1.666, 0.242, 10.212], [2.141, 8.29, 8.406], [8.911, 11.563, 11.053], [13.055, 4.559, 3.393], [3.63, 0.988, 1.477], [0.714, 4.212, 12.961], [5.52, 12.512, 5.021], [6.005, 5.246, 10.925], [8.312, 7.666, 4.202], [0.376, 6.108, 11.609], [3.687, 12.511, 11.735], [9.554, 11.515, 1.159], [8.7, 8.908, 6.119], [9.268, 12.729, 6.355], [0.779, 10.337, 1.347], [6.336, 13.999, 13.845], [13.677, 5.473, 9.476], [4.394, 11.54, 1.531], [11.646, 12.633, 1.441], [8.232, 2.969, 13.295], [9.049, 10.883, 4.814], [13.819, 1.763, 10.281], [12.786, 10.447, 12.342], [2.075, 12.434, 13.444], [12.408, 8.707, 8.8], [6.163, 5.769, 1.551], [12.16, 1.841, 13.8], [14.045, 7.939, 3.654], [0.101, 6.034, 4.92], [8.097, 6.976, 1.143], [13.379, 2.002, 8.044], [0.117, 1.224, 4.625], [5.945, 2.444, 7.171], [11.649, 4.438, 9.858], [2.302, 3.827, 6.225], [11.767, 0.327, 7.66], [12.466, 7.114, 14.047], [1.029, 10.969, 6.067], [6.888, 6.93, 9.381], [4.564, 3.786, 13.061], [11.48, 10.889, 8.404]]}}, "notes_on_the_results": {"why_null": "Values of youngs_modulus_gpa, bulk_modulus_gpa and shear_modulus_gpa that aren't known to be sound are left out."}, "run_times": ["melt and quench on the learned potential PET-MAD-S 1.6, 6 runs (97 to 101 atoms): 6,574 to 6,935 s each on 4 vCPUs (AMD EPYC).", "r²SCAN+rVV10 relaxation in our DFT code, 6 runs (97 to 101 atoms): 203 to 952 s each on 8 vCPUs (Intel Xeon).", "r²SCAN optical spectrum and HSE06 levels in our DFT code, 6 runs (97 to 101 atoms): 281 to 1,105 s each on 16 vCPUs (Intel Xeon)."]}